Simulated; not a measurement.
{"formula": "ScCo6Si6", "space_group": "P6/mmm", "property": "optical response and colour of a metal", "method": {"name": "r²SCAN", "program": "dft", "known_error": "In our tests on 21 metals, its reflectance near 633 nm missed the measured one by 4 percentage points in the median, but by 19 to 28 in copper, TiN and AuAl₂, and in an earlier test by 38 in VN."}, "notes": ["The spectrum is that of independent particles, without local fields or spin–orbit coupling. The free electrons' damping isn't calculated, but taken as 0.1 eV. The transitions between bands are smeared by 0.1 eV, and their lifetimes, which would smooth peaks and dips, are left out.", "A reflectance is a flat surface's at normal incidence, and the colour is that of its mirror reflection in daylight. They and ε are means over polarisations. The film is free-standing and has that mean ε, and the sunlight is AM1.5G. The sphere is far smaller than the wavelength, and a value for a range is a mean over photon energy. The dip is the lowest clear local minimum from 390 to 750 nm, and its place is only rough.", "The lowest plasmon is taken as the first energy at which ε₁ rises through zero with an ε₂ under 2, or under 5 if that zero is sharp. The strongest peak of energy loss can lie far higher. Over 8 eV ε₁ often grazes zero, so the plasmon can be many eV wide, and another zero could have counted. Its energy hasn't been tested against measurement.", "The remaining notes are on the crystal's structure and ground state.", "r²SCAN puts the magnetic metals Cr, Fe and Co too low in energy beside many of their compounds, so one that has been made can seem unstable, most of all where that element is among its competing phases."], "values": {"unscreened_plasma_energy_of_free_electrons_eV": 3.65, "least_unscreened_plasma_energy_over_polarisations_eV": 2.0, "polarisation_of_plasmon_and_onset": "along c", "lowest_plasmon_eV": 20.63, "interband_onset_eV": null, "reflectance_percent": {"450 nm": 43, "550 nm": 34, "633 nm": 42, "650 nm": 47}, "permittivity_at_633_nm": {"ε1": -0.39, "ε2": 9.4}, "dip_in_reflectance": {"wavelength_nm": 580, "reflectance_percent": 33}, "interband_ε2": {"0.5 eV": 62, "0.75 eV": 29, "1 eV": 22, "1.25 eV": 22, "1.5 eV": 28, "2 eV": 8.6, "3 eV": 19, "5 eV": 12}, "plasmonic_quality_−ε1/ε2_at_633_nm": 0.04, "colour_CIELAB": {"L*": 66, "a*": 8, "b*": -10, "C*": 13}, "sunlight_absorbed_by_an_opaque_piece_percent": 47, "daylight_through_a_10_nm_film_percent": 43, "width_of_hyperbolic_range_eV": 0.31, "absorption_of_a_small_sphere_in_water_um2_per_um3": {"400 to 700 nm": 12, "700 to 1350 nm": 4.7}, "mean_interband_ε2_from_800_to_2500_nm": 29}, "structure": {"cell": {"a": 4.844, "c": 7.476}, "sites": [["Sc", "1a", 0, 0, 0], ["Co", "6i", 0.5, 0, 0.2503], ["Si", "2c", "1/3", "2/3", 0], ["Si", "2d", "1/3", "2/3", 0.5], ["Si", "2e", 0, 0, 0.3446]], "relaxed_in": "r²SCAN", "starting_structure": "a guess, made by putting other elements into another crystal's structure, and relaxing or resizing it with learned potentials"}, "ground_state": {"method": "r²SCAN", "program": "dft", "energy_above_hull_meV_per_atom": 101, "magnetic_order": "none"}, "notes_on_the_results": {"notes": ["The free electrons' plasma energy is 3.65 eV (2.0 across c and 5.7 along c). The plasmon is given for light polarised along c, where the crystal conducts best. That polarisation's ε₁ first rises through zero at 1.98 eV, but with an ε₂ of 9.4 that is too damped to count as a plasmon. The lowest zero that is sharp, or has little loss, is the plasmon at 20.63 eV.", "Up to 8 eV, the mean ε₂ of the transitions between bands has local peaks of 29 at 1.4 eV, 19 at 3.0 eV and 14 at 5.7 eV. For light polarised along c, the ε₂ of the transitions between bands is already over 1 at 0.3 eV, the lowest energy that is looked at, so no onset is given. A clear window, in which it stays under 1 just above the plasmon, is looked for only where the plasmon lies under 5 eV.", "Between 0.5 and 5 eV, a small sphere of it in water absorbs with its most prominent peak at 1.96 eV, where its cross-section for each volume is 20 μm² per μm³ and ε is −0.68 + 9.4i for the polarisation that absorbs most. By 5 eV that cross-section has risen further, to 32. The sphere's plasmon needs ε₁ near −3.5 and a small ε₂.", "From 0.74 eV to 1.05 eV the crystal is hyperbolic: ε₁ is negative for one polarisation and positive for another, and in both larger in size than ε₂. The loss matters least at 0.92 eV, where ε is 25 + 18i across c and −64 + 31i along c. Its lower end is set by the positive ε₁, and just beyond it ε is 19 + 19i across c. Its upper end is set by the positive ε₁, and just beyond it ε is 24 + 24i across c."]}, "run_times": {"this_property": ["r²SCAN single point with independent-particle optics (13 atoms, 486 k-points, 155 bands, k·p interpolation between the k-points): 3.8 min on 4 vCPUs (Intel Xeon)."]}}